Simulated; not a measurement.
{"formula": "Rb4ZnH6", "space_group": "Cm", "property": "spin–orbit splittings at the band edges", "method": {"name": "r²SCAN with spin–orbit coupling", "program": "dft", "known_error": "In our tests on 11 semiconductors with no atom heavier than tellurium, r²SCAN's split-off energies were typically 5% under the measured ones (in Carrier and Wei, arXiv:cond-mat/0403409), while its gaps are usually too narrow, and its spin splittings have had only one test against measurement (Sakano et al., arXiv:1205.3005)."}, "notes": ["The bands, and so the gap, were made self-consistent with spin–orbit coupling, with no atom moved.", "Coordinates of k are in the reciprocal axes of the conventional cell.", "The remaining notes are on the crystal's structure and ground state.", "The gap in r²SCAN is typically 20 to 30% too narrow, by our tests."], "values": {"r²SCAN_gap_without_the_coupling_eV": 3.54, "r²SCAN_gap_with_the_coupling_eV": 3.53, "valence_top_at": "near k = (0, 0.37, 0)", "conduction_bottom_at": "near k = (0.67, 0.37, −0.35)", "valence_spin_splitting_meV": 5, "conduction_spin_splitting_meV": 6}, "structure": {"cell": {"a": 12.063, "b": 5.874, "c": 8.271, "beta": 121.17}, "sites": [["Rb", "2a", 0, 0, 0], ["Rb", "2a", 0.2058, 0, 0.7104], ["Rb", "2a", 0.4184, 0, 0.4814], ["Rb", "2a", 0.7304, 0, 0.1119], ["Zn", "2a", 0.729, 0, 0.5053], ["H", "2a", 0.2538, 0, 0.0793], ["H", "2a", 0.4757, 0, 0.8593], ["H", "2a", 0.7257, 0, 0.7043], ["H", "2a", 0.8807, 0, 0.5491], ["H", "4b", 0.1561, 0.27, 0.3823]], "relaxed_in": "r²SCAN", "starting_structure": "a calculated one from the Alexandria database"}, "ground_state": {"method": "r²SCAN", "program": "dft", "energy_above_hull_meV_per_atom": 55, "magnetic_order": "none"}, "notes_on_the_results": {"notes": ["Without the coupling, neither edge is a threefold level that lies clear of the other bands, so no split-off energy is given.", "Spins at the valence edge: the band's two branches lie 5.0 meV apart. The edge is a valley away from the k-points at which time reversal makes them meet, so it has no linear coefficient.", "Spins at the conduction edge: the band's two branches lie 6.1 meV apart. The edge is a valley away from the k-points at which time reversal makes them meet, so it has no linear coefficient.", "The remaining notes are on the crystal's structure and ground state.", "The crystal's relaxation began in space group Cc with 22 atoms in the primitive cell, and ended within 0.03 Å of the higher symmetry of space group Cm."]}, "run_times": {"this_property": ["r²SCAN+SOC single point with band energies (11 atoms, 45 k-points, with a search for the band edges over many further k-points): 39 s on 16 vCPUs (Intel Xeon)."]}}